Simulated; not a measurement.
{"formula": "ScNiPdAl", "space_group": "F-43m", "property": "orbital make-up of the electronic states", "method": {"name": "r²SCAN, with Löwdin's projections of the states", "program": "our DFT code", "known_error": "In our tests on 61 crystals, our DFT code and VASP agreed within 0.05 eV on a centre and 1 point on a share nine times in ten, but another choice of orbitals often changes a share by 10 to 60% of itself, and typically moves a centre by 0.1 eV, or by 0.3 for an early metal's d and 0.7 for a metal's p."}, "notes": ["Our DFT code projects the states on free atoms' orbitals, made orthogonal by Löwdin's method, and our own script averages over energy, so counts and shares are approximate.", "A shell's centre is the mean energy of the middle 80% of its filled states, over all its element's atoms, and its marks are the means around their 10% and 90% points. Its count includes its share of the bonds, so a formally empty shell has one too.", "Energies are from the Fermi level, and states are counted down to −12 eV, or −17 for Sc 3d and Al 3p. A shell may have gaps between its marks, so its centre is a mean and needn't be a level. Weight in a distant band can pull a mark far out, and the centre too.", "Densities of states are of both spins, and are converged to about 5%, except beside narrow peaks and in dips. Those at the Fermi level are averaged over about 0.1 eV, so beside a steep edge they take in its tail.", "The rest of the states lies in shells that aren't named, such as most elements' outer s, or in no orbital, as between the atoms. Most metals' empty p shells aren't projected on, so their neighbours' counts and shares take in part of that weight.", "The d shell of Sc is wide enough to take in part of the neighbours' states, so its weight in the filled states and at the Fermi level can be too high."], "values": {"filled_shells": {"Sc 3d": {"electrons_per_atom": 1.9, "centre_eV": -2.64, "lower_mark_eV": -5.5, "upper_mark_eV": -0.4}, "Ni 3d": {"electrons_per_atom": 8.9, "centre_eV": -1.89, "lower_mark_eV": -2.9, "upper_mark_eV": -1.0}, "Pd 4d": {"electrons_per_atom": 9.3, "centre_eV": -3.99, "lower_mark_eV": -5.1, "upper_mark_eV": -2.3}, "Al 3p": {"electrons_per_atom": 2.5, "centre_eV": -3.11, "lower_mark_eV": -5.6, "upper_mark_eV": -0.5}}, "states_at_the_fermi_level_per_eV_per_atom": 0.51, "mean_states_per_eV_per_atom_in_ranges_from_the_fermi_level": {"−1.5 to 0 eV": 0.58, "−0.3 to 0 eV": 0.58, "0 to 0.3 eV": 0.47, "0 to 1.5 eV": 0.43}, "shares_at_the_fermi_level_percent": {"Ni 3d": 29, "Sc 3d": 25, "Al 3p": 22, "Pd 4d": 11, "the rest": 13}, "states_at_the_fermi_level_per_eV_per_atom_of_its_element": {"Sc 3d": 0.51, "Ni 3d": 0.58, "Pd 4d": 0.23, "Al 3p": 0.45}}, "structure": {"cell": {"a": 6.19}, "sites": [["Sc", "4a", 0, 0, 0], ["Ni", "4c", 0.25, 0.25, 0.25], ["Pd", "4d", 0.75, 0.75, 0.75], ["Al", "4b", 0.5, 0.5, 0.5]], "relaxed_in": "r²SCAN", "starting_structure": "a calculated one from the Open Quantum Materials Database"}, "ground_state": {"method": "r²SCAN", "program": "our DFT code", "energy_above_hull_meV_per_atom": 30, "magnetic_order": "none"}, "notes_on_the_results": {"notes": ["Within 1.5 eV of the Fermi level the density of states, per eV and atom and averaged over about 0.1 eV, is highest (1.22) at the lower end of that range. Within 1.5 eV of the Fermi level it is lowest (0.18) at −0.85 eV."]}, "run_times": {"this_property": ["Our DFT code, r²SCAN single point with density of states (4 atoms, 10×10×10 k-mesh, 18×18×18 k-mesh for the density of states): 14 s on 4 vCPUs (AMD EPYC)."]}}